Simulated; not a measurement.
{"formula": "Cr2SiO6", "space_group": "Pnnm", "property": "orbital make-up of the electronic states", "method": {"name": "r²SCAN+U (U = 1 eV on Cr), with Löwdin's projections of the states", "program": "our DFT code", "known_error": "In our tests on eleven compounds of Cr to Ni, VASP's U, which acts on other orbitals than our DFT code's, gave the d states 1 to 9 points more of the valence edge, in one made the lowest empty state another band's, and moved the d states' centre up by up to 0.4 eV and the anion's p down by up to 0.6 in the five where those were compared, while another choice of orbitals often changes a share by 10 to 60% of itself."}, "notes": ["Our DFT code projects the states on free atoms' orbitals, made orthogonal by Löwdin's method, and our own script averages over energy, so counts and shares are approximate.", "A shell's centre is the mean energy of the middle 80% of its filled states, over all its element's atoms, and its marks are the means around their 10% and 90% points. Its count includes its share of the bonds, so a formally empty shell has one too.", "What a shell has below the lowest energy that is counted, as in the 2s bands of N, O and F, is left out, so its count can be short.", "Energies are from the Fermi level, and states are counted down to −12 eV. A shell may have gaps between its marks, so its centre is a mean and needn't be a level. Weight in a distant band can pull a mark far out, and the centre too.", "The U lowers the filled states of the shell that it acts on and raises the empty ones, so these figures depend on its size.", "Densities of states are of both spins, and are converged to about 5%, except beside narrow peaks and in dips. Those at the Fermi level are averaged over about 0.1 eV, so beside a steep edge they take in its tail.", "The rest of the states lies in shells that aren't named, such as most elements' outer s, or in no orbital, as between the atoms. Most metals' empty p shells aren't projected on, so their neighbours' counts and shares take in part of that weight.", "The remaining notes are on the crystal's structure and ground state.", "r²SCAN+U can choose the wrong magnetic order, or give one to a crystal that really has none."], "caution": "The crystal's structure or ground state is in some doubt; see the notes after the results.", "values": {"filled_shells": {"Cr 3d": {"electrons_per_atom": 3.9, "centre_eV": -3.32, "lower_mark_eV": -6.5, "upper_mark_eV": -0.9}, "Si 3p": {"electrons_per_atom": 0.8, "centre_eV": -6.0, "lower_mark_eV": -7.0, "upper_mark_eV": -2.9}, "O 2p": {"electrons_per_atom": 4.9, "centre_eV": -3.96, "lower_mark_eV": -6.8, "upper_mark_eV": -1.7}}, "states_at_the_fermi_level_per_eV_per_atom": 0.067, "mean_states_per_eV_per_atom_in_ranges_from_the_fermi_level": {"−1.5 to 0 eV": 0.31, "−0.3 to 0 eV": 0.14, "0 to 0.3 eV": 0.14, "0 to 1.5 eV": 0.15}, "shares_at_the_fermi_level_percent": {"O 2p": 49, "Cr 3d": 47, "Si 3p": 1, "the rest": 3}, "states_at_the_fermi_level_per_eV_per_atom_of_its_element": {"Cr 3d": 0.14, "Si 3p": 0.005, "O 2p": 0.049}}, "structure": {"cell": {"a": 4.515, "b": 4.783, "c": 7.898}, "sites": [["Cr", "4e", 0, 0, 0.1885], ["Si", "2c", 0, 0.5, 0], ["O", "4g", 0.1906, 0.1857, 0], ["O", "8h", 0.2216, 0.6539, 0.163]], "relaxed_in": "r²SCAN+U (U = 1 eV on Cr)", "starting_structure": "a calculated one from the Open Quantum Materials Database"}, "ground_state": {"method": "r²SCAN+U", "program": "our DFT code", "energy_above_hull_meV_per_atom": 95, "magnetic_order": "ferromagnetic"}, "notes_on_the_results": {"notes": ["Within 1.5 eV of the Fermi level the density of states, per eV and atom and averaged over about 0.1 eV, is highest (0.46) at −1.35 eV. Within 1.5 eV of the Fermi level it is lowest (0.000) at the upper end of that range.", "The remaining notes are on the crystal's structure and ground state.", "The electrons with a U may settle in several states, and this is the lowest that a search found in this cell.", "The crystal comes out as a metal with its U, which suits insulators: a U favours moments, and an order of charges or orbitals that would open a gap can be missed."]}, "run_times": {"this_property": ["Our DFT code, r²SCAN+U single point with density of states (18 atoms, 320 k-points, 1,890-point k-mesh for the density of states, spin-polarised): 37 s on 16 vCPUs (AMD EPYC)."]}}